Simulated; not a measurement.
{"material": "amorphous Si₇₅La₂₅ oxide", "nominal_atomic_percent": {"La": 8.7, "O": 65.22, "Si": 26.09}, "how_its_cells_were_made": "The learned potential PET-MAD-S 1.6 cooled 6 melts of about 100 atoms (starting temperature 3300 to 4200 K) at 73 to 93 K/ps, with its pressure corrected to DFT's, to 45% of their starting temperature, and then to 300 K in a few ps. VASP, in r²SCAN+rVV10 without spin, then relaxed each glass's atoms and volume at 0 K. Springs kept the hot anions from pairing. So fast a quench leaves more disorder than a real glass has, and the composition may really crystallise or unmix.", "cell": "Number 1 of 6. One cell's values scatter about the glass's.", "atoms_in_the_cell": {"La": 8, "O": 64, "Si": 26}, "structure": {"method": "A learned potential's quench, last relaxed in r²SCAN+rVV10 by our DFT code.", "cubic_cell_side_angstrom": 11.193, "positions_angstrom": {"La": [[0.27, 10.22, 9.9], [9.56, 7.99, 1.63], [8.2, 10.25, 5.26], [5.47, 4.86, 1.54], [9.66, 3.32, 1.43], [4.13, 10.5, 0.22], [1.02, 3.01, 9.31], [2.42, 2.29, 2.65]], "O": [[3.44, 1.05, 6.98], [8.26, 8.53, 11.09], [9.71, 5.81, 2.53], [6.62, 10.47, 7.0], [5.16, 8.04, 4.54], [7.38, 1.79, 5.38], [1.83, 5.12, 6.2], [8.81, 4.32, 9.26], [3.82, 7.32, 6.62], [6.83, 0.44, 3.33], [4.28, 5.15, 8.23], [1.94, 8.95, 7.24], [1.85, 7.82, 4.74], [0.65, 4.07, 0.38], [10.43, 10.86, 3.46], [5.48, 9.64, 2.38], [10.65, 5.31, 5.05], [6.21, 6.35, 6.22], [0.6, 2.37, 7.26], [9.36, 3.5, 3.62], [3.69, 0.93, 1.37], [3.21, 4.01, 1.12], [8.31, 1.5, 7.99], [2.08, 6.45, 0.81], [9.76, 1.17, 5.94], [3.11, 3.06, 5.23], [0.97, 0.67, 5.31], [4.93, 1.33, 4.8], [11.18, 7.87, 10.97], [2.38, 5.0, 9.97], [1.95, 4.49, 3.51], [4.08, 5.53, 4.78], [4.32, 9.47, 8.07], [8.2, 8.13, 5.66], [6.91, 10.72, 0.65], [11.18, 9.43, 5.39], [10.83, 4.87, 7.73], [5.04, 0.46, 9.01], [8.13, 5.69, 4.65], [11.11, 10.98, 7.72], [5.82, 6.97, 2.23], [2.38, 0.56, 9.5], [8.69, 10.83, 9.81], [6.09, 3.08, 3.16], [0.39, 1.49, 1.91], [0.21, 7.14, 6.72], [2.21, 9.15, 0.06], [7.97, 2.15, 10.44], [5.18, 3.04, 6.86], [10.44, 1.55, 9.85], [8.54, 6.13, 7.3], [3.13, 7.37, 9.1], [7.48, 4.38, 0.36], [0.9, 8.15, 2.22], [3.44, 8.22, 2.6], [10.61, 10.34, 0.89], [1.85, 10.15, 3.59], [8.76, 3.65, 6.66], [4.75, 5.92, 10.75], [3.72, 2.71, 8.98], [6.36, 9.61, 9.59], [6.23, 3.67, 9.21], [9.02, 1.14, 1.74], [8.07, 9.47, 2.86]], "Si": [[8.9, 1.22, 9.49], [7.62, 9.87, 10.6], [1.01, 8.35, 6.05], [8.52, 2.09, 6.48], [9.47, 5.06, 3.95], [1.36, 7.89, 0.61], [2.04, 4.89, 0.42], [2.7, 4.64, 4.89], [3.33, 8.27, 7.77], [5.71, 10.3, 8.27], [0.07, 0.99, 6.68], [4.17, 2.11, 5.98], [0.3, 5.56, 6.37], [5.05, 8.15, 2.93], [7.55, 3.69, 10.12], [0.52, 10.63, 4.4], [3.71, 5.92, 9.57], [3.59, 1.1, 8.61], [7.79, 6.62, 5.92], [2.04, 8.54, 3.3], [6.34, 1.82, 4.07], [9.19, 4.76, 7.76], [4.9, 3.68, 8.32], [6.94, 10.42, 2.26], [4.84, 6.77, 5.52], [10.4, 0.37, 1.92]]}}, "density": {"method": "The volume that VASP's r²SCAN+rVV10 gave after the learned potential's quench.", "known_error": "It was 4% from the measured density (root mean square) in 45 oxide glasses and dense films.", "g_per_cm3": 3.39}, "thermal_conductivity": {"method": "Calculated by the harmonic theory of Allen and Feldman, in r²SCAN+rVV10 without spin, by our plane-wave PAW DFT code. That relaxed the cell's atoms again at its volume, to 0.003 eV/Å, and found its force constants by perturbation theory, at 500 eV and Γ. They were interpolated to 4×4×4 wavevectors, with the long-ranged forces of the Born charges. A mode's diffusivity sums its couplings to the others by the heat flux, and we gave that sum's delta function a Gaussian's standard deviation of 1.4 meV, which is four spacings of the lower half of the modes. The modes have Bose–Einstein statistics, and the structure is frozen at every temperature. Anharmonicity, the long free paths of sound waves, any electrons' heat and a film's interfaces are left out.", "known_error": "It usually reads low, and it failed its check on films. For about 55 bulk oxide glasses at room temperature, it gave a median 0.8 of the measured value, and 0.65 to 1.1 for eight in ten. About a quarter of those were measured as diffusivities, which we multiplied by our own heat capacities. For 19 oxide and nitride films the median was 0.8 too, but that range was 0.5 to 1.6, and it predicted the changes between one laboratory's films no better than assuming none. In–Zn and In–Ga–Zn oxides read 0.45 to 0.75, and no oxide of Hf or Zr could be checked. Other temperatures are nearly unchecked, and the cold values can be much lower still, as Si₃N₄'s was at 100 K.", "at_300_k_w_per_m_k": 0.697, "along_x_y_and_z_at_300_k_w_per_m_k": [0.711, 0.701, 0.68], "by_temperature_w_per_m_k": {"100 K": 0.371, "150 K": 0.496, "200 K": 0.584, "250 K": 0.648, "300 K": 0.697, "400 K": 0.766, "500 K": 0.809, "600 K": 0.838}}, "dielectric_response": {"method": "Perturbation theory in r²SCAN+rVV10 by our DFT code, on a shifted 2×2×2 mesh, with the ions' part from the harmonic modes at Γ. One soft mode can dominate that part in a cell.", "known_error": "These weren't themselves checked against measurements. In 356 oxide cells both constants were a median 2% above those of a method in VASP, whose static constant erred by about 25% against measured oxides. That one was 1.6 to 1.8 times too high for five of nine films with much La or Zr, and only 0.4 to 0.6 of the four highest measured constants, those of Nb₂O₅, SrTa₂O₆, LaLuO₃ and a bismuth borate.", "electronic_dielectric_constant": 2.68, "static_dielectric_constant": 7.99, "mean_born_charges_e": {"La": 3.86, "O": -1.81, "Si": 3.27}}, "run_times": ["r²SCAN+rVV10 relaxation, perturbation theory with a field and Allen–Feldman sums in our DFT code (98 atoms): 490 s on 16 vCPUs (AMD EPYC)."]}